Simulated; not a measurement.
{"formula": "KTl3Pu2Se6", "space_group": "C2/m", "property": "effective masses", "method": {"name": "r²SCAN+rVV10 without spin–orbit coupling or phonons, as the bare bands' conductivity masses, averaged over each edge's carriers at 300 K", "program": "The DFT code and BoltzTraP2 26.3.1"}, "notes": ["A carrier's mass is the harmonic mean over directions.", "The distance to the next band is the least at one k-point, among the states within 0.1 eV of the edge.", "The moments are held in their order, which a real crystal may have lost at 300 K. Another order, even of nearly the same energy, can halve or double a heavy mass.", "Values are capped at 50 mₑ. A heavier mass is only rough, and the interpolation's noise can make it far too light.", "In reality an actinide's 5f bands are much changed by spin–orbit coupling and by correlation, which are left out, so the figures for any edge that is made of them are only a rough guide.", "The remaining notes are on the crystal's structure and ground state.", "A partly filled 5f shell has several states in r²SCAN, and a calculation can end in one that is up to 0.1 eV per atom above the lowest, with another gap and another ranking of the magnetic orders.", "r²SCAN puts the filled 5f levels of plutonium too high and the empty ones too low, so the real gap may be much wider than r²SCAN's.", "r²SCAN+rVV10 can choose the wrong magnetic order, or give one to a crystal that really has none."], "caution": "Some of these results are doubtful; see the notes after them.", "structure": {"cell": {"a": 19.442, "b": 4.275, "c": 8.978, "beta": 104.54}, "sites": [["K", "2a", 0, 0, 0], ["Tl", "2c", 0, 0, 0.5], ["Tl", "4i", 0.3429, 0, 0.1704], ["Pu", "4i", 0.3284, 0, 0.6687], ["Se", "4i", 0.1769, 0, 0.1229], ["Se", "4i", 0.1758, 0, 0.5547], ["Se", "4i", 0.4716, 0, 0.7248]], "relaxed_in": "r²SCAN+rVV10", "starting_structure": "a calculated one from the Alexandria database"}, "values": {"electron_mass_mₑ": 18, "electron_masses_by_direction_mₑ": {"along b": 11, "at 6° from the normal to the bc plane": 18, "at 6° from c": "over 50"}, "electron_density_of_states_mass_mₑ": 14, "effective_density_of_conduction_states_at_300_K_per_cm3": 1.4e+21, "distance_to_the_next_conduction_band_of_its_spin_eV": 0.0, "hole_mass_mₑ": 3.2, "hole_masses_by_direction_mₑ": {"at 6° from c": 2.0, "along b": 2.5, "at 6° from the normal to the bc plane": 20}, "hole_density_of_states_mass_mₑ": 3.3, "effective_density_of_valence_states_at_300_K_per_cm3": 1.5e+20, "distance_to_the_next_valence_band_of_its_spin_eV": 0.0}, "ground_state": {"method": "r²SCAN+rVV10", "program": "dft", "energy_above_hull_meV_per_atom": 49, "magnetic_order": "antiferromagnetic"}, "notes_on_the_results": {"notes": ["Electrons: 10.6 mₑ along b, 17.6 at 6° from the normal to the bc plane and 72 at 6° from c, with a harmonic mean of 18.1. Their density-of-states mass, with all bands and valleys, is 14.5 mₑ. At the edge's own wavevector, the next band of its spin lies 0.01 eV higher. Among the states within 0.1 eV of the edge, that vertical distance falls to zero.", "HSE06 leaves no gap, so the real crystal may be a semimetal without these band edges.", "The magnetic cell is twice as large as the crystal's primitive cell. That folds the bands, so the next band can be the same one, brought from another wavevector.", "The remaining notes are on the crystal's structure and ground state.", "The ground state's moments on plutonium are the spins alone, without the orbital moments that spin–orbit coupling brings. The real moments on plutonium, and their order, may be quite different, or they may vanish.", "The ground state's band edges weren't searched for again with spin–orbit coupling, so its gap with that may be too wide."], "on_the_method": {"known_error": "We have no test on magnets or on bands as narrow as its electrons' and holes', whose masses depend strongly on the functional, and whose real carriers often hop as small polarons."}}, "run_times": {"this_property": ["r²SCAN+rVV10 single point with band energies, 7 runs (24 atoms, 144 k-points, spin-polarised): from 8.3 min (bands at 28 k-points) to 20 min (bands at 1 k-point) on 16 vCPUs (Intel Xeon), summing to 91 min.", "BoltzTraP2, band interpolation and Boltzmann transport (24 atoms, 18 bands, 404 irreducible k-points): 13 s on 4 vCPUs (AMD EPYC).", "Together these used 24 vCPU-hours."]}}